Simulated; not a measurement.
{"formula": "CePtAl5", "space_group": "P4/mmm", "property": "relaxed structure and formation energy", "method": {"name": "r²SCAN", "program": "dft", "known_error": "On alloys and other crystals with few anions or none in our tests, it missed measured formation enthalpies by 0.05 eV per atom and volumes by 1.5% on average. Its competing phases and elements may have used any of our builds. Put on one zero, their energies agreed within 0.13 meV per atom in nine of ten, but about one magnetic run in fifty ended in another state."}, "notes": ["A learned potential took the relaxation's first steps, and DFT finished it. No distortion of lower symmetry was looked for, except any that an order of spins or orbitals brings, so the crystal may be unstable against one.", "The values with spin–orbit coupling rest on a further run, with no atom moved and the spins started along c. All the others leave it out.", "The hull is built from a list of measured and predicted phases of these elements, in the same method. Most of those were relaxed by a learned potential and then loosely by DFT, which in a few left the potential's cell as it was.", "In our tests the cohesive energies of 22 transition metals missed by 0.4 eV per atom on average, and a compound carries its elements' errors in proportion.", "The states at the Fermi level are averaged over about 0.1 eV.", "A label such as Al1 counts that element's sites, in the structure's order.", "The formation energy is relative to fcc Ce, fcc Pt and fcc Al.", "Our list of phases has no other structure of this formula, so none was compared.", "r²SCAN leaves the 4f electron of trivalent Ce at the Fermi level, which can make an insulator a metal. A partly filled 4f shell has several states in r²SCAN, and a calculation can end in one that is up to 0.1 eV per atom above the lowest.", "r²SCAN can give a metal moments that are too large, or that the real one lacks, and can choose the wrong order.", "The moment on Ce is the spin alone, without the orbital moment, which opposes the spin and is usually larger."], "values": {"formation_energy_eV_per_atom": -0.667, "energy_above_hull_meV_per_atom": 47, "cohesive_energy_eV_per_atom": 4.61, "band_gap_eV": 0.0, "states_at_fermi_level_per_eV_per_atom": 0.45, "unenhanced_sommerfeld_coefficient_mJ_per_K2_per_mol_of_atoms": 1.05, "density_g_per_cm3": 5.95, "volume_Å3_per_atom": 18.75, "magnetic_order": "antiferromagnetic", "kind_of_order_is_decided_in_this_method": true, "net_moment_μB_per_formula_unit": 0.0, "formation_energy_with_spin_orbit_eV_per_atom": -0.666, "band_gap_with_spin_orbit_eV": 0.0, "states_at_fermi_level_with_spin_orbit_per_eV_per_atom": 0.46, "dimensions_of_bonding": 3, "is_polar": false, "nearest_neighbours_Å": {"Pt–Al": 2.57, "Al–Al": 2.76, "Ce–Al": 3.02}, "neighbours": {"Ce": "12 Al (8 at 3.02 and 4 at 3.07 Å) and 2 Pt at 3.48 Å", "Pt": "8 Al at 2.57 Å and 2 Ce at 3.48 Å", "Al1": "8 Al at 3.02 Å and 4 Ce at 3.07 Å [cuboctahedron]", "Al2": "2 Pt at 2.57 Å, 7 Al (1 at 2.76, 2 at 3.02 and 4 at 3.07 Å) and 2 Ce at 3.02 Å"}, "lowest_mixture_of_other_formulas": [{"formula": "Ce3Al11", "space_group": "Immm", "share_of_atoms": 0.4, "formation_energy_eV_per_atom": -0.395, "structure_is_from": "the Materials Project"}, {"formula": "Ce4Pt9Al24", "space_group": "P-1", "share_of_atoms": 0.352, "formation_energy_eV_per_atom": -0.966, "structure_is_by_analogy": true}, {"formula": "CePt3Al9", "space_group": "R32", "share_of_atoms": 0.248, "formation_energy_eV_per_atom": -0.869, "structure_is_by_analogy": true}], "energy_above_that_mixture_meV_per_atom": 47}, "structure": {"cell": {"a": 4.344, "c": 6.954}, "sites": [["Ce", "1a", 0, 0, 0], ["Pt", "1b", 0, 0, 0.5], ["Al", "1c", 0.5, 0.5, 0], ["Al", "4i", 0, 0.5, 0.3016]], "relaxed_in": "r²SCAN", "before_relaxation": {"source": "a calculated one from the Alexandria database", "space_group": "P4/mmm", "cell": {"a": 4.361, "c": 6.969}, "sites": [["Ce", "1a", 0, 0, 0], ["Pt", "1b", 0, 0, 0.5], ["Al", "1c", 0.5, 0.5, 0], ["Al", "4i", 0, 0.5, 0.2999]]}}, "notes_on_the_results": {"notes": ["The relaxed crystal is itself among the listed phases, one from Alexandria."]}, "run_times": {"relaxation_and_ground_state": ["The learned potential PET-MAD, first guess at the structure, which DFT may not use (7 atoms): 9 s on 4 vCPUs (Intel Xeon).", "r²SCAN single point, 11 runs: from 4 s (7 atoms, 256 k-points, light settings) to 28 s (7 atoms, 800 k-points, spin-polarised) on 4 vCPUs (Intel Xeon), summing to 2.8 min.", "r²SCAN single point (14 atoms, 400 k-points, spin-polarised): 20 s on 16 vCPUs (Intel Xeon).", "r²SCAN relaxation, 2 runs (spin-polarised, 5 steps): 11 s (14 atoms, 147 k-points) and 13 s (7 atoms, 294 k-points) on 16 vCPUs (Intel Xeon).", "r²SCAN single point with band energies (14 atoms, 400 k-points, bands at 99 k-points, spin-polarised): 23 s on 16 vCPUs (Intel Xeon).", "r²SCAN single point with density of states (14 atoms, 75 k-points, 600-point k-mesh for the density of states, spin-polarised): 11 s on 16 vCPUs (Intel Xeon).", "r²SCAN+SOC single point with density of states (14 atoms, 75 k-points, 600-point k-mesh for the density of states): 27 s on 16 vCPUs (Intel Xeon).", "Together these used 40 vCPU-minutes."]}}